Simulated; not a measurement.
{"formula": "Rh2SnSb", "space_group": "Pmn2_1", "property": "Mössbauer parameters", "of": {"nucleus": "119Sn"}, "method": {"name": "r²SCAN", "program": "dft", "known_error": "In our tests its isomer shifts missed 27 measured ones by 0.12 mm/s on average, and its splittings were typically a quarter off, and too large for tin(II)."}, "notes": ["The parameters are for atoms at rest. Velocities are for the γ ray of 23.87 keV. The splitting has the sign of eQVzz, for the excited level's tabulated quadrupole moment Q of −132 mb (Stone, IAEA, INDC(NDS)-0833, 2021).", "The isomer shift is against CaSnO₃ or SnO₂, from the density at the nucleus by a straight line that is fitted to the measured shifts of 27 sites. How well it ranks similar crystals hasn't been tested.", "Spin–orbit coupling is left out, which can move the gradients at and beside Sn and Sb. In our tests it moved some heavy elements' by next to nothing, and Bi's in Bi₂Se₃ by over half."], "structure": {"cell": {"a": 3.87, "b": 5.843, "c": 6.557}, "sites": [["Rh", "2a", 0, 0.2393, 0], ["Rh", "2a", 0, 0.7489, 0.0924], ["Sn", "2a", 0, 0.5482, 0.7079], ["Sb", "2a", 0, 0.0556, 0.38]], "relaxed_in": "r²SCAN", "starting_structure": "a calculated one from the Open Quantum Materials Database"}, "values": {"sites": {"Sn": {"isomer_shift_mm_per_s": 1.72, "quadrupole_splitting_mm_per_s": -0.94, "Vzz_1e21_V_per_m2": 10.4, "asymmetry": 0.74, "Vzz_axis": "at 84° to its shortest bond (to Rh)"}}}, "ground_state": {"method": "r²SCAN", "program": "dft", "energy_above_hull_meV_per_atom": 0, "magnetic_order": "none"}, "notes_on_the_results": {"notes": ["By Löwdin's projections, Sn's valence shell holds 1.41 s and 2.60 p electrons, of which the p orbital along the axis of Vzz holds 0.81 electrons, and the two across it 0.89 each on average. These counts move charge from anions to cations, so they compare only between sites with like neighbours, and to about 0.03 electron. In our tests an imbalance of under 0.2 electron followed the gradient poorly. In a few test crystals an s electron was worth about +3.6 mm/s of shift, and a p electron −0.4."]}, "run_times": {"this_property": ["r²SCAN single point with electric field gradients, 2 runs (8 atoms): 18 s (1,232 k-points) and 32 s (2,700 k-points) on 16 vCPUs (AMD EPYC).", "r²SCAN single point (8 atoms, 600 k-points): 55 s on 4 vCPUs (AMD EPYC).", "Together these used 17 vCPU-minutes."]}}